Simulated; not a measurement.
{"material": "amorphous SiO₂/largely crystalline HfO₂ with an oxide layer of 50% Ca and 50% Sm", "family": "dipole layers between amorphous silica and largely crystalline hafnia", "design": {"dopant": "Sm", "codopant": "Ca", "share": 50}, "added_cations_1e14_per_cm2": {"Ca": 3.63, "Sm": 3.63}, "method": "Learned potentials made this structure. NEP89 quenched the two films, and PET-MAD relaxed them, and then, with every mass set to 25 u, melted the middle of the stack at 5000 K, held it at 3200 K for 4.5 ps, cooled it to 1400 K in 9 ps and then to 100 K, and relaxed it. r²SCAN in our DFT code at 500 eV (PAW, Γ point, dipole correction) then relaxed it for up to 12 steps, towards 0.12 eV/Å. Atoms tagged 0 stayed where the potentials put them, and those tagged 2 moved as one body. The undoped stacks' and crystalline oxides' values were calculated beforehand in our DFT code, with the same PAW files. A threshold shift is the vacuum step of a blank, which is the same stack with a layer of HfO₂, less this stack's. The learned potential is poor for open 4f shells, so it melted Y in place of Sm, and only the DFT relaxation tells the two apart. There Sm is trivalent, with its 4f electrons held in the core, so their levels are left out of the gap.", "check_against_measurements": "This method missed its check: for six elements, differences between mean shifts were 0.32 V off, where 0.25 was allowed and predicting no change gives 0.44. That supports a large change's direction, and not its size. The other quantities are unchecked. No measured shift was compared for Ca. No measured shift was compared for Sm.", "limits": "There is no silicon channel, gate metal or fixed charge, and the layer was put at the interface by hand. The potentials have no explicit long-range electrostatics. PET-MAD's energies favour large dipoles more than r²SCAN's do, so it probably exaggerates differences between layers. The slab's free faces can set its gap. The melt's height is fixed by an assumed volume for each oxide, which the added thickness mostly repeats.", "note": "This is one small glass. Its step scatters from glass to glass by 0.6 to 1.2 V, depending on the layer, so only the mean of many is a prediction. A state's shares are as our DFT code divides it among the atoms, and another division would give other shares.", "caution": "Some of these results are doubtful; see the notes after them.", "zero_of_the_shifts": "The blank only adds HfO₂ to HfO₂, which should shift nothing, yet its vacuum step lies 0.26 ± 0.05 V from that of the stack with no layer, for an unknown cause. So the zero of these shifts is unsure by about that much, and those from the blank were mostly more negative than the measured ones.", "threshold_shift_of_all_cells_V": {"mean": -0.645, "standard_error": 0.078, "cells": 128, "mean_from_the_stack_with_no_layer": -0.38}, "r2SCAN": {"vacuum_step_hafnia_less_silica_eV": 0.203, "slab_gap_eV": 3.168, "highest_filled_state_shares": {"Si": 0.0, "O": 0.95, "Hf": 0.03, "Sm": 0.02, "Ca": 0.0}, "lowest_empty_state_shares": {"Si": 0.45, "O": 0.53, "Hf": 0.0, "Sm": 0.0, "Ca": 0.01}, "threshold_shift_V": -1.596, "largest_force_left_eV_per_angstrom": 0.104, "dopants": {"Ca": {"effective_coordination_number": 4.45, "oxygen_bond_angstrom": 2.347, "share_of_its_oxygens_on_Si": 0.67, "share_of_its_oxygens_on_Hf": 0.33}, "Sm": {"effective_coordination_number": 5.37, "oxygen_bond_angstrom": 2.323, "share_of_its_oxygens_on_Si": 0.27, "share_of_its_oxygens_on_Hf": 0.73}}, "Si_O_Si_bridges": 41, "oxygens_on_one_Si": 13, "O_O_bonds": 0}, "structure_from_the_learned_potentials": {"cell_angstrom": [10.5, 10.5, 29.0], "elements": "Si O O O O O O O O O Si Si O Si O O O O O Si O O Si Si Si O O Si O O O O O Si Si Si Si O O O Si O Si O O Si O Si O O O O O O O Si Si O O Si O Si Si O O Si O O O O O Si Hf Hf O Hf Hf O O O Hf O Hf O O O O O O O O O O O Hf Hf O O O O O O O O O O O Hf O O O Hf O Hf Hf O Hf O O Hf O Hf Hf O O Hf O O Hf O O Hf Hf O Hf O O O Hf O Hf O O Hf Sm O Sm O O Sm O Ca O O Ca Ca Ca O Sm O O O", "tags": "010010000000111110100001100110100011110101010110101010110010011000011110111212122212222222211122112221121221121212111212122211122111212111121221111111111111111111", "positions_angstrom": [[1.001, 0.464, 6.222], [0.823, 9.252, 9.945], [0.733, 9.462, 5.596], [10.414, 1.648, 5.881], [2.565, 8.954, 11.767], [9.079, 9.995, 8.56], [3.467, 5.588, 7.435], [7.79, 6.24, 5.234], [2.524, 7.428, 5.609], [0.857, 7.606, 7.547], [3.625, 1.691, 6.686], [9.263, 5.832, 5.817], [0.126, 1.241, 10.027], [3.86, 9.116, 12.821], [3.084, 3.123, 11.851], [6.697, 6.563, 11.811], [4.317, 5.748, 13.03], [1.061, 4.887, 7.784], [9.386, 8.13, 15.491], [0.24, 6.236, 8.177], [2.949, 3.075, 7.173], [9.174, 3.035, 7.914], [0.988, 7.881, 5.945], [9.208, 6.97, 16.563], [1.695, 3.773, 12.416], [4.939, 6.402, 5.286], [7.831, 2.153, 5.856], [10.267, 1.313, 11.639], [0.076, 6.383, 9.768], [4.55, 7.909, 7.366], [5.357, 4.327, 11.127], [6.599, 3.22, 7.914], [0.977, 0.293, 7.828], [2.572, 4.368, 8.047], [5.702, 5.322, 12.408], [0.067, 10.446, 9.1], [0.071, 6.172, 11.444], [7.313, 8.864, 10.39], [10.41, 6.859, 5.225], [4.972, 8.321, 11.932], [3.802, 6.824, 6.401], [8.738, 1.407, 11.835], [9.294, 2.764, 6.29], [8.034, 3.959, 10.273], [5.089, 1.95, 6.018], [6.146, 7.861, 10.984], [3.139, 4.145, 9.528], [7.906, 3.385, 8.891], [0.486, 2.69, 12.19], [3.947, 0.714, 7.92], [4.806, 2.076, 9.974], [9.305, 6.053, 7.441], [0.424, 10.44, 12.313], [6.349, 5.993, 7.396], [1.353, 5.17, 11.633], [4.125, 3.398, 10.638], [7.565, 9.588, 8.89], [6.233, 4.165, 5.459], [0.284, 7.724, 12.004], [6.339, 5.727, 5.79], [6.504, 0.295, 8.664], [4.951, 0.639, 9.212], [0.975, 9.113, 11.607], [2.498, 0.951, 5.774], [7.126, 8.416, 7.871], [6.422, 2.822, 6.327], [9.533, 4.225, 5.565], [9.325, 5.675, 12.262], [5.425, 7.206, 9.628], [1.815, 4.038, 13.999], [4.476, 9.881, 9.999], [5.906, 7.376, 8.101], [1.398, 2.752, 19.623], [8.701, 3.013, 19.669], [10.216, 1.767, 19.805], [8.741, 7.069, 23.347], [5.414, 8.252, 19.672], [1.737, 8.324, 21.762], [3.633, 9.348, 20.096], [1.74, 0.349, 21.957], [3.49, 9.736, 22.246], [5.24, 8.324, 21.764], [6.933, 5.628, 18.38], [10.493, 5.92, 23.77], [3.49, 3.113, 23.717], [8.74, 5.597, 21.961], [10.49, 8.359, 23.719], [5.238, 3.073, 21.761], [6.986, 3.112, 23.717], [6.989, 8.362, 23.722], [3.491, 0.672, 23.771], [8.357, 9.942, 17.852], [0.034, 9.44, 20.012], [7.192, 1.857, 19.049], [3.49, 4.484, 22.246], [10.49, 9.734, 22.249], [7.311, 7.223, 19.539], [5.564, 9.002, 17.849], [10.49, 3.111, 23.715], [6.989, 0.672, 23.775], [1.74, 3.074, 21.761], [1.961, 6.187, 18.644], [2.29, 9.207, 17.392], [3.491, 5.922, 23.773], [4.95, 6.447, 18.976], [8.739, 8.324, 21.764], [5.242, 0.348, 21.957], [1.909, 9.722, 19.188], [4.815, 1.441, 18.304], [5.239, 5.598, 21.958], [0.705, 3.624, 17.962], [6.989, 9.734, 22.251], [5.543, 4.169, 17.938], [1.741, 7.069, 23.344], [5.373, 2.922, 19.513], [10.29, 5.725, 16.416], [5.972, 0.29, 14.244], [8.739, 0.348, 21.962], [4.91, 2.832, 15.29], [5.24, 1.819, 23.344], [10.485, 4.411, 20.206], [8.74, 1.82, 23.346], [5.239, 7.069, 23.347], [6.988, 5.923, 23.771], [2.209, 1.133, 18.806], [6.44, 0.346, 17.652], [6.92, 9.67, 20.133], [10.49, 0.672, 23.771], [1.741, 1.821, 23.344], [9.601, 7.362, 18.165], [2.876, 3.781, 16.725], [0.144, 5.504, 18.463], [6.988, 4.485, 22.246], [3.492, 8.442, 14.204], [10.491, 4.485, 22.245], [3.458, 3.808, 19.782], [6.924, 4.266, 20.16], [8.646, 4.523, 18.321], [8.682, 8.806, 19.436], [1.743, 5.599, 21.954], [3.561, 5.204, 18.017], [3.486, 8.363, 23.716], [8.739, 3.073, 21.762], [6.938, 3.045, 15.034], [3.977, 8.437, 16.267], [7.257, 1.183, 16.001], [3.82, 4.649, 14.827], [6.994, 9.203, 14.028], [6.803, 1.956, 13.485], [3.202, 1.55, 16.596], [4.026, 6.224, 16.346], [8.493, 3.527, 12.481], [8.918, 3.367, 14.88], [4.854, 0.046, 15.958], [3.172, 8.349, 9.58], [8.112, 7.279, 13.727], [9.573, 10.445, 15.929], [4.392, 0.114, 13.024], [0.419, 3.479, 15.712], [6.647, 4.695, 13.594], [1.016, 1.415, 15.917], [7.657, 6.399, 16.616]]}, "structure_after_r2SCAN": {"cell_angstrom": [10.5, 10.5, 29.0], "elements": "Si O O O O O O O O O Si Si O Si O O O O O Si O O Si Si Si O O Si O O O O O Si Si Si Si O O O Si O Si O O Si O Si O O O O O O O Si Si O O Si O Si Si O O Si O O O O O Si Hf Hf O Hf Hf O O O Hf O Hf O O O O O O O O O O O Hf Hf O O O O O O O O O O O Hf O O O Hf O Hf Hf O Hf O O Hf O Hf Hf O O Hf O O Hf O O Hf Hf O Hf O O O Hf O Hf O O Hf Sm O Sm O O Sm O Ca O O Ca Ca Ca O Sm O O O", "tags": "010010000000111110100001100110100011110101010110101010110010011000011110111212122212222222211122112221121221121212111212122211122111212111121221111111111111111111", "positions_angstrom": [[1.001, 0.464, 6.222], [0.768, 9.214, 9.942], [0.733, 9.462, 5.596], [10.414, 1.648, 5.881], [2.412, 9.273, 11.858], [9.079, 9.995, 8.56], [3.467, 5.588, 7.435], [7.79, 6.24, 5.234], [2.524, 7.428, 5.609], [0.857, 7.606, 7.547], [3.625, 1.691, 6.686], [9.263, 5.832, 5.817], [0.291, 1.242, 9.958], [3.771, 9.208, 12.835], [2.974, 3.055, 11.783], [6.566, 6.613, 11.869], [4.118, 5.783, 12.875], [1.061, 4.887, 7.784], [9.275, 8.095, 15.525], [0.24, 6.236, 8.177], [2.949, 3.075, 7.173], [9.174, 3.035, 7.914], [0.988, 7.881, 5.945], [9.089, 6.948, 16.617], [1.589, 3.708, 12.371], [4.939, 6.402, 5.286], [7.831, 2.153, 5.856], [10.089, 1.4, 11.421], [0.081, 6.41, 9.765], [4.55, 7.909, 7.366], [5.31, 4.283, 11.13], [6.599, 3.22, 7.914], [0.977, 0.293, 7.828], [2.572, 4.368, 8.047], [5.548, 5.358, 12.374], [0.082, 10.425, 9.08], [0.02, 6.193, 11.429], [7.26, 8.886, 10.408], [10.41, 6.859, 5.225], [4.734, 8.306, 11.833], [3.802, 6.824, 6.401], [8.574, 1.703, 11.147], [9.294, 2.764, 6.29], [7.996, 4.3, 10.097], [5.089, 1.95, 6.018], [6.06, 7.913, 11.006], [3.128, 4.153, 9.526], [7.906, 3.385, 8.891], [0.33, 2.659, 12.171], [3.947, 0.714, 7.92], [4.778, 2.045, 9.983], [9.305, 6.053, 7.441], [-0.03, 10.445, 12.176], [6.349, 5.993, 7.396], [1.234, 5.114, 11.621], [4.075, 3.361, 10.624], [7.565, 9.588, 8.89], [6.233, 4.165, 5.459], [0.335, 7.72, 12.014], [6.339, 5.727, 5.79], [6.504, 0.295, 8.664], [4.949, 0.62, 9.198], [0.825, 9.193, 11.609], [2.498, 0.951, 5.774], [7.126, 8.416, 7.871], [6.422, 2.822, 6.327], [9.533, 4.225, 5.565], [9.228, 5.772, 12.221], [5.431, 7.199, 9.632], [1.784, 3.93, 13.945], [4.476, 9.842, 9.944], [5.906, 7.376, 8.101], [1.312, 2.751, 19.679], [8.587, 2.998, 19.706], [10.111, 1.784, 19.759], [8.636, 7.029, 23.385], [5.311, 8.187, 19.723], [1.632, 8.283, 21.801], [3.529, 9.296, 20.129], [1.635, 0.309, 21.996], [3.385, 9.696, 22.285], [5.134, 8.284, 21.803], [6.821, 5.572, 18.42], [10.388, 5.879, 23.809], [3.384, 3.072, 23.756], [8.635, 5.557, 21.999], [10.385, 8.319, 23.758], [5.133, 3.033, 21.8], [6.881, 3.071, 23.755], [6.884, 8.322, 23.76], [3.386, 0.632, 23.809], [8.254, 9.882, 17.915], [-0.072, 9.418, 20.049], [7.101, 1.836, 19.062], [3.385, 4.444, 22.284], [10.385, 9.694, 22.287], [7.193, 7.158, 19.588], [5.494, 8.989, 17.935], [10.385, 3.071, 23.754], [6.884, 0.632, 23.814], [1.635, 3.034, 21.8], [1.904, 6.235, 18.559], [2.229, 9.354, 17.406], [3.386, 5.882, 23.812], [4.821, 6.426, 18.904], [8.634, 8.284, 21.803], [5.137, 0.308, 21.995], [1.813, 9.705, 19.252], [4.736, 1.362, 18.36], [5.134, 5.558, 21.996], [0.784, 3.706, 18.008], [6.884, 9.694, 22.289], [5.434, 4.105, 17.968], [1.636, 7.029, 23.383], [5.272, 2.862, 19.546], [10.182, 5.727, 16.466], [5.993, 0.279, 14.237], [8.634, 0.307, 22.0], [4.998, 2.609, 15.234], [5.135, 1.779, 23.383], [10.386, 4.415, 20.232], [8.635, 1.78, 23.384], [5.134, 7.029, 23.385], [6.883, 5.883, 23.809], [2.133, 1.115, 18.932], [6.384, 0.309, 17.67], [6.817, 9.617, 20.187], [10.385, 0.632, 23.81], [1.636, 1.781, 23.383], [9.494, 7.35, 18.208], [2.858, 3.658, 16.639], [0.087, 5.522, 18.509], [6.883, 4.445, 22.284], [3.396, 8.522, 14.204], [10.386, 4.445, 22.284], [3.358, 3.777, 19.784], [6.812, 4.238, 20.184], [8.571, 4.469, 18.321], [8.569, 8.754, 19.512], [1.638, 5.559, 21.993], [3.446, 5.098, 17.98], [3.381, 8.323, 23.755], [8.634, 3.033, 21.801], [7.0, 2.959, 15.013], [3.918, 8.331, 16.332], [7.33, 1.158, 16.021], [3.896, 4.493, 14.743], [6.918, 9.166, 13.846], [7.004, 1.86, 13.452], [3.095, 1.373, 16.651], [3.986, 6.084, 16.306], [8.291, 3.64, 12.307], [8.86, 3.56, 14.712], [4.945, -0.052, 15.975], [3.184, 8.254, 9.844], [8.079, 7.282, 13.719], [9.537, 10.377, 16.067], [4.42, 0.158, 13.012], [0.365, 3.488, 15.706], [6.397, 4.651, 13.593], [0.823, 1.343, 15.996], [7.539, 6.393, 16.67]]}, "notes_on_the_results": {"known_limit": "Where our DFT code holds a lanthanide's 4f shell in the core, it uses pslibrary's PAW files with an added f projector. That projector was set by agreement with VASP, so a repeat in VASP isn't wholly independent. "}, "run_times": ["melt and quench of 2 cells with the learned potential PET-MAD, 64 runs (162 atoms): 2,143 to 5,808 s each on 4 vCPUs (AMD EPYC, Intel Xeon).", "r²SCAN relaxation in our DFT code, 128 runs (162 atoms): 126 to 911 s each on 16 vCPUs (AMD EPYC, Intel Xeon).", "HSE06 single point in our DFT code, 4 runs (162 atoms): 661 to 1,191 s each on 16 vCPUs (AMD EPYC, Intel Xeon)."]}